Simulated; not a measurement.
{"material": "amorphous P₂Zr₂O₉ on GaAs", "family": "amorphous insulators on silicon, germanium and other cubic channels", "design": {"channel": "GaAs", "host": "Zr", "guest": "P", "share": 0.5, "nitrogen": 0}, "what": "band alignment of amorphous P₂Zr₂O₉ and GaAs(001), as the mean of 10 stacks", "method": "A stack is periodic, with two abrupt interfaces on GaAs(001), and has no native oxide, interlayer, hydrogen or fixed charge. Both of the channel's faces end in Ga. The insulator has just enough extra anions to take the electrons of the faces' cut bonds. The insulator was melted and quenched between the faces by the learned potential PET-MAD, with every mass set to 25 u, under restraints that keep the channel whole, its back bonds free of anions, the anions apart and the film unpolarised. Then r²SCAN relaxed it for up to about eight steps at one k-point, with the channel's inner planes held, and lined up the two sides by the potentials at their atoms. The insulator's edges are medians over 6 cells of the glass alone, which PET-MAD quenched and r²SCAN relaxed. They are from PBE0 with 1/ε∞ of exact exchange, in one snapshot of PET-MAD's zero-point and 300 K vibrations. The channel's edges are HSE06's at r²SCAN's lattice, with the valence edge raised as spin–orbit coupling raises r²SCAN's. The code is our DFT code, but for the channel's lattice and spin–orbit shift and the glass's ε∞, which are VASP's. The optical permittivity is from r²SCAN in VASP.", "check_against_measurements": {"summary": "This method failed its check, against internal photoemission from one group on 12 channels and photoemission from seven groups on silicon. Between channels, a change in the insulator's conduction edge over the channel's valence edge was 0.68 eV off (root mean square), where 0.5 was allowed and predicting no change gives 0.70. A change of insulator was 0.69 eV off for electrons, against 0.64, and 0.87 for holes, against 0.92. Without silica, both were about twice as far off as predicting no change. Against internal photoemission, the conduction edges of insulators other than silica lay 0.5 eV too low on silicon, on average, and 0.5 eV too high on germanium. Barriers for holes were 0.7 eV too high on average, and Al₂O₃'s and HfO₂'s on silicon 0.9 to 2.3 eV too high. Nine of the alloy channels weren't compared, SiGe among them. The channel's gap, which the barrier for electrons subtracts, is unchecked, as are the density, the permittivity and the bonds.", "properties": {}}, "caveats": ["The potential feels no long-range field, and it sets where the ions near the interface end up, and so the interface's dipole. Melting eight pairs again in r²SCAN moved their mean barriers by up to 0.7 eV, and the standard errors leave that out.", "A stack has a gap if r²SCAN gives it over 0.3 eV at its one k-point. The others are averaged in, and the mean is unsound if they are the majority.", "By our own rule, a cell is partly crystallised if its cations' strongest Bragg peak is over half a perfect crystal's. Glassy ones have 0.15 to 0.4 of it, and some lie between.", "The hybrid's gaps of these glasses can miss those of real films by about 2 eV either way. Silica's is 9.9 eV against a measured 8.9 (Afanas'ev and Stesmans, 2000)."], "percent_of_stacks_with_a_gap": 70.0, "channel_gap_ev": 1.231, "values": {"electron_barrier_ev": 2.627, "hole_barrier_ev": 3.757, "insulator_gap_ev": 7.615, "density_g_cm3": 3.295, "optical_permittivity": 2.894}, "standard_errors_of_sampling": {"electron_barrier_ev": 0.144, "hole_barrier_ev": 0.137, "insulator_gap_ev": 0.16, "density_g_cm3": 0.078, "optical_permittivity": 0.071}, "standard_deviation_between_stacks_ev": 0.341, "with_the_glass_edges_from": {"r2scan": {"electron_barrier_ev": 1.54, "hole_barrier_ev": 2.114}, "hse06": {"electron_barrier_ev": 1.931, "hole_barrier_ev": 2.895}, "dielectric_dependent_pbe0_at_rest": {"electron_barrier_ev": 2.617, "hole_barrier_ev": 3.886}}, "partly_crystallised_but_counted_with_the_rest": {"stacks": "0 of 10", "cells_of_the_glass": "0 of 6"}, "definitions": "The barrier for holes is the channel's valence edge less the insulator's, and that for electrons is the insulator's conduction edge less the channel's. By our own rule, the glass's valence edge passes over one filled level for every 20 anions, which in oxides usually puts it 0.2 to 0.7 eV under the highest, and with nitrogen can put it further. Its conduction edge passes over up to as many empty levels that are spread over fewer than ten atoms.", "run_times": ["r²SCAN and HSE06 on the channel's crystal in our DFT code (8 atoms): 46 s on 16 vCPUs (Intel Xeon).", "melt, quench and vibrations of the glass with PET-MAD, 6 runs (104 atoms): 822 to 900 s each on 4 vCPUs (Intel Xeon).", "r²SCAN relaxation of the glass in our DFT code, 6 runs (104 atoms): 122 to 902 s each on 16 vCPUs (AMD EPYC, Intel Xeon).", "levels of the glass in our DFT code, once with HSE06 and twice with dielectric-dependent PBE0, 6 runs (104 atoms): 188 to 591 s each on 16 vCPUs (AMD EPYC, Intel Xeon).", "melt and quench of the insulator on the channel with PET-MAD, 10 runs (230 atoms): 764 to 1,260 s each on 16 vCPUs (AMD EPYC).", "r²SCAN relaxation of the stack in our DFT code, 10 runs (230 atoms): 311 to 726 s each on 16 vCPUs (AMD EPYC, Intel Xeon)."]}